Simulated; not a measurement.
{"formula": "La2ScAlO6", "space_group": "P2_1/c", "property": "orbital make-up of the electronic states", "method": {"name": "r²SCAN, with Löwdin's projections of the states", "program": "our DFT code", "known_error": "In our tests on 61 crystals, our DFT code and VASP agreed within 0.05 eV on a centre and 1 point on a share nine times in ten, but another choice of orbitals often changes a share by 10 to 60% of itself, and typically moves a centre by 0.1 eV, or by 0.3 for an early metal's d and 0.7 for a metal's p."}, "notes": ["Our DFT code projects the states on free atoms' orbitals, made orthogonal by Löwdin's method, and our own script averages over energy, so counts and shares are approximate.", "A shell's centre is the mean energy of the middle 80% of its filled states, over all its element's atoms, and its marks are the means around their 10% and 90% points. Its count includes its share of the bonds, so a formally empty shell has one too.", "What a shell has below the lowest energy that is counted, as in the 2s bands of N, O and F, is left out, so its count can be short.", "Energies are from the valence-band top, and states are counted down to −12 eV. A shell may have gaps between its marks, so its centre is a mean and needn't be a level. Weight in a distant band can pull a mark far out, and the centre too.", "The shares of the highest filled and the lowest empty state are means over any states that are degenerate with them. Those within 0.3 eV can differ, since a flatter band nearby can outweigh that state.", "The rest of the states lies in shells that aren't named, such as most elements' outer s, or in no orbital, as between the atoms. Most metals' empty p shells aren't projected on, so their neighbours' counts and shares take in part of that weight.", "The d shells of La and Sc are wide enough to take in part of the neighbours' states, so their weight in the filled states can be too high.", "The f shell of La is empty in the free atom, so its count is mixed in from other states, and its weight in the filled states depends much on the projection.", "r²SCAN puts the empty f levels of La too low, so their share of the lowest empty states can be too high.", "The remaining notes are on the crystal's structure and ground state.", "The gap in r²SCAN is typically 20 to 30% too narrow, by our tests."], "structure": {"cell": {"a": 5.555, "b": 5.548, "c": 9.593, "beta": 125.12}, "sites": [["La", "4e", 0.257, 0.0227, 0.7509], ["Sc", "2a", 0, 0, 0], ["Al", "2d", 0.5, 0, 0.5], ["O", "4e", 0.1869, 0.0118, 0.2605], ["O", "4e", 0.2743, 0.7136, 0.0391], ["O", "4e", 0.3273, 0.2322, 0.0394]], "relaxed_in": "r²SCAN", "starting_structure": "a calculated one from the Alexandria database"}, "values": {"filled_shells": {"La 5d": {"electrons_per_atom": 1.1, "centre_eV": -2.3, "lower_mark_eV": -3.7, "upper_mark_eV": -0.8}, "La 4f": {"electrons_per_atom": 0.2, "centre_eV": -1.41, "lower_mark_eV": -3.3, "upper_mark_eV": -0.4}, "Sc 3d": {"electrons_per_atom": 1.2, "centre_eV": -2.37, "lower_mark_eV": -3.9, "upper_mark_eV": -1.1}, "Al 3p": {"electrons_per_atom": 0.6, "centre_eV": -3.33, "lower_mark_eV": -3.9, "upper_mark_eV": -2.1}, "O 2p": {"electrons_per_atom": 4.9, "centre_eV": -1.8, "lower_mark_eV": -3.7, "upper_mark_eV": -0.4}}, "shares_within_0.3_eV_of_the_valence_band_top_percent": {"O 2p": 93, "La 5d": 2, "La 4f": 1, "Sc 3d": 1, "the rest": 3}, "shares_within_0.3_eV_of_the_conduction_band_bottom_percent": {"La 4f": 57, "Sc 3d": 24, "La 5d": 14, "O 2p": 4, "the rest": 2}, "shares_of_the_highest_filled_state_percent": {"O 2p": 94, "La 5d": 2, "the rest": 3}, "shares_of_the_lowest_empty_state_percent": {"La 4f": 51, "Sc 3d": 36, "La 5d": 8, "O 2p": 3, "the rest": 2}}, "ground_state": {"method": "r²SCAN", "program": "our DFT code", "energy_above_hull_meV_per_atom": 17, "magnetic_order": "none"}, "run_times": {"this_property": ["Our DFT code, r²SCAN single point with density of states (20 atoms, 100 k-points, 700-point k-mesh for the density of states): 37 s on 16 vCPUs (AMD EPYC)."]}}